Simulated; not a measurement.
{"formula": "Sr5Zn2Ga5", "space_group": "C2/m", "property": "orbital make-up of the electronic states", "method": {"name": "r²SCAN, with Löwdin's projections of the states", "program": "our DFT code", "known_error": "In our tests on 61 crystals, our DFT code and VASP agreed within 0.05 eV on a centre and 1 point on a share nine times in ten, but another choice of orbitals often changes a share by 10 to 60% of itself, and typically moves a centre by 0.1 eV, or by 0.3 for an early metal's d and 0.7 for a metal's p."}, "notes": ["Our DFT code projects the states on free atoms' orbitals, made orthogonal by Löwdin's method, and our own script averages over energy, so counts and shares are approximate.", "A shell's centre is the mean energy of the middle 80% of its filled states, over all its element's atoms, and its marks are the means around their 10% and 90% points. Its count includes its share of the bonds, so a formally empty shell has one too.", "In our tests against measurement (in arXiv:1505.05245 and arXiv:2007.11150), r²SCAN put the d states of Zn and Cd 1.6 to 3.2 eV too high.", "Energies are from the Fermi level, and states are counted down to −17 eV. A shell may have gaps between its marks, so its centre is a mean and needn't be a level. Weight in a distant band can pull a mark far out, and the centre too.", "Densities of states are of both spins, and are converged to about 5%, except beside narrow peaks and in dips. Those at the Fermi level are averaged over about 0.1 eV, so beside a steep edge they take in its tail.", "The rest of the states lies in shells that aren't named, such as most elements' outer s, or in no orbital, as between the atoms. Most metals' empty p shells aren't projected on, so their neighbours' counts and shares take in part of that weight.", "The empty d shell of Sr is projected on for the shares, and not for the counts.", "The d shell of Sr is wide enough to take in part of the neighbours' states, so its weight at the Fermi level can be too high."], "caution": "The crystal's structure or ground state is in some doubt; see the notes after the results.", "structure": {"cell": {"a": 16.18, "b": 4.338, "c": 12.065, "beta": 126.88}, "sites": [["Sr", "2a", 0, 0, 0], ["Sr", "4i", 0.3043, 0, 0.4129], ["Sr", "4i", 0.3701, 0, 0.1718], ["Zn", "4i", 0.395, 0, 0.7367], ["Ga", "2c", 0, 0, 0.5], ["Ga", "4i", 0.0626, 0, 0.3349], ["Ga", "4i", 0.3012, 0, 0.8486]], "relaxed_in": "r²SCAN", "starting_structure": "a calculated one from the Alexandria database"}, "values": {"filled_shells": {"Zn 3d": {"electrons_per_atom": 10.0, "centre_eV": -7.27, "lower_mark_eV": -7.5, "upper_mark_eV": -7.0}, "Ga 4s": {"electrons_per_atom": 1.6, "centre_eV": -5.78, "lower_mark_eV": -7.6, "upper_mark_eV": -2.6}, "Ga 4p": {"electrons_per_atom": 2.9, "centre_eV": -1.31, "lower_mark_eV": -4.4, "upper_mark_eV": -0.2}}, "states_at_the_fermi_level_per_eV_per_atom": 0.62, "mean_states_per_eV_per_atom_in_ranges_from_the_fermi_level": {"−1.5 to 0 eV": 0.66, "−0.3 to 0 eV": 0.83, "0 to 0.3 eV": 0.46, "0 to 1.5 eV": 0.55}, "shares_at_the_fermi_level_percent": {"Ga 4p": 58, "Sr 4d": 31, "Ga 4s": 1, "the rest": 9}, "states_at_the_fermi_level_per_eV_per_atom_of_its_element": {"Sr 4d": 0.46, "Zn 3d": 0.013, "Ga 4s": 0.018, "Ga 4p": 0.86}}, "ground_state": {"method": "r²SCAN", "program": "our DFT code", "energy_above_hull_meV_per_atom": 112, "magnetic_order": "ferromagnetic"}, "notes_on_the_results": {"notes": ["Within 1.5 eV of the Fermi level the density of states, per eV and atom and averaged over about 0.1 eV, is highest (0.94) at −0.30 eV. It stays above half of that from −1.33 to +0.13 eV. Within 1.5 eV of the Fermi level it is lowest (0.41) at the lower end of that range.", "The remaining notes are on the crystal's structure and ground state.", "DFT often gives a metal weak moments that the real one lacks, so this one's may not be real."]}, "run_times": {"this_property": ["Our DFT code, r²SCAN single point with density of states, 2 runs (12 atoms, 9×9×9 k-mesh, 16×16×16 k-mesh for the density of states, spin-polarised): 13 min each on 16 vCPUs (Intel Xeon).", "Of these, the runs added for the analysis of the shells (methods run: r²SCAN) used 3.6 vCPU-hours.", "Of these, the runs added for the analysis of the Fermi level (methods run: r²SCAN) used 3.5 vCPU-hours.", "A calculation may also rest on runs that weren't added for it."]}}